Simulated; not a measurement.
{"series": "On bare bixbyite In₂O₃(111), one In atom takes one acac after another", "what_changes": "their number", "about": "These values are gathered from the members' own records, and the series may have further members that aren't given here. A pair of members is compared in the methods that have both. The methods disagree on it if two put it in opposite orders, each by more than any stated margin, and it's otherwise too close to tell if one is within that margin. Signs are counted likewise. A percentage is null where the mean size is within the margin. Agreement between methods doesn't show that they're right.", "quantities": [{"quantity": "the energy to take up the last ligand from its acid, in eV", "methods_and_checks": ["A model of a step in thermal atomic layer etching. Materials and reagents are varied systematically, so this pair needn't be a known or workable etch. Each value is the energy of its equation's right side less the left, so a large positive one is a very unfavourable step. What isn't in square brackets is a gas. Each gas is the one written molecule, though some would condense or form dimers, as those of Al and Ga do strongly. Plane-wave PAW DFT, with no zero-point terms. Learned potentials proposed the structures, r²SCAN+rVV10 converged them, and any other method is a single point on those. RPBE has no dispersion term, so can put a state that dispersion binds, as it does a large adsorbed molecule, far too high. This sort missed our check against whether acetylacetone etches oxide powders continuously, a little or not at all, which tests only an order. Over 9 cases, the energy of an atom's whole removal from one flat face in r²SCAN+rVV10 put 7 of 20 like pairs (35%) in the measured order, where the mark was 75% and chance gives 50%. So these energies alone don't tell which oxides an acid etches. No other acid was tested. Split afterwards, 4 of 6 pairs of one valence were right, but only 3 of the other 14. The likely reason is that these energies lack the entropy of the gas that is used up, and so favour a metal that takes more ligands. With two or more ligands on the atom, one search alone can miss a far lower form. "], "members": [{"member": "1", "note": "[surface] + Hacac → [In with 1 acac, 1 H]. With 1 acac, a ligand is mainly bonded to a neighbouring In atom. acac is acetylacetonate. By DFT, the surface with 1 acac on its In atom and 1 H on its O atoms is metastable by about 0.5 eV.", "r²SCAN+rVV10": -2.26, "HSE06-D3(BJ)": -2.15, "rev-vdW-DF2": -1.73, "RPBE": -0.54, "ωB97M-V": -2.38}, {"member": "2", "note": "[In with 1 acac, 1 H] + Hacac → [In with 2 acac, 2 H]. With 1 acac, a ligand is mainly bonded to a neighbouring In atom. With 2 acac, 1 of the surface's own O has changed site. That state's energy includes this, on which the methods can differ much. acac is acetylacetonate. By a learned potential, the surface with 2 acac on its In atom and 2 H on its O atoms is metastable by about 1.1 eV.", "r²SCAN+rVV10": -1.39, "HSE06-D3(BJ)": -1.33, "rev-vdW-DF2": -0.85, "RPBE": 0.55, "ωB97M-V": -1.52}, {"member": "3", "note": "[In with 2 acac, 2 H] + Hacac → [In with 3 acac, 3 H]. With 2 acac, 1 of the surface's own O has changed site. That state's energy includes this, on which the methods can differ much. acac is acetylacetonate. By a learned potential, the surface with 3 acac on its In atom and 3 H on its O atoms is metastable by about 1.5 eV. Its own record lists a doubt.", "r²SCAN+rVV10": -1.21, "HSE06-D3(BJ)": -1.07, "rev-vdW-DF2": -1.01, "RPBE": 0.16, "ωB97M-V": -1.24}], "agreement": {"margin": 0.03, "all methods but RPBE": {"on_each_member's_sign": {"agree": 3, "disagree": 0}, "on_each_pair's_order": {"agree": 2, "disagree": 1}}, "all methods": {"on_each_member's_sign": {"agree": 1, "disagree": 2}, "on_each_pair's_order": {"agree": 2, "disagree": 1}}, "HSE06-D3(BJ) against r²SCAN+rVV10": {"on_each_member's_sign": {"agree": 3, "disagree": 0}, "on_each_pair's_order": {"agree": 3, "disagree": 0}, "mean_difference": 0.103, "mean_absolute_difference_as_percent_of_the_mean_size": 6.4, "mean_absolute_difference_in_changes_between_members_as_percent_of_their_mean_size": 7.6}, "rev-vdW-DF2 against r²SCAN+rVV10": {"on_each_member's_sign": {"agree": 3, "disagree": 0}, "on_each_pair's_order": {"agree": 2, "disagree": 1}, "mean_difference": 0.423, "mean_absolute_difference_as_percent_of_the_mean_size": 26.1, "mean_absolute_difference_in_changes_between_members_as_percent_of_their_mean_size": 32.4}, "ωB97M-V against r²SCAN+rVV10": {"on_each_member's_sign": {"agree": 3, "disagree": 0}, "on_each_pair's_order": {"agree": 3, "disagree": 0}, "mean_difference": -0.0933, "mean_absolute_difference_as_percent_of_the_mean_size": 5.8, "mean_absolute_difference_in_changes_between_members_as_percent_of_their_mean_size": 9.5}, "RPBE against r²SCAN+rVV10": {"on_each_member's_sign": {"agree": 1, "disagree": 2}, "on_each_pair's_order": {"agree": 2, "disagree": 1}, "mean_difference": 1.68, "mean_absolute_difference_as_percent_of_the_mean_size": 103.5, "mean_absolute_difference_in_changes_between_members_as_percent_of_their_mean_size": 54.3}}}]}